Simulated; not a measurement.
{"material": "amorphous Hf₆₀Sr₃₃Ti₇ oxide", "nominal_atomic_percent": {"Hf": 22.47, "O": 62.55, "Sr": 12.36, "Ti": 2.62}, "how_its_cells_were_made": "The learned potential PET-MAD-S 1.6 cooled 6 melts of about 100 atoms (starting temperature 4400 to 4500 K) at 97 to 300 K/ps, with its pressure corrected to DFT's, to 45% of their starting temperature, and then to 300 K in a few ps. VASP, in r²SCAN+rVV10 without spin, then relaxed each glass's atoms and volume at 0 K. Springs kept the hot anions from pairing. So fast a quench leaves more disorder than a real glass has, and the composition may really crystallise or unmix.", "cell": "Number 4 of 6. One cell's values scatter about the glass's.", "atoms_in_the_cell": {"Hf": 22, "O": 62, "Sr": 12, "Ti": 3}, "structure": {"method": "A learned potential's quench, last relaxed in r²SCAN+rVV10 by our DFT code.", "cubic_cell_side_angstrom": 11.176, "positions_angstrom": {"Hf": [[6.71, 1.0, 0.33], [1.38, 0.28, 3.19], [8.8, 6.23, 10.33], [10.07, 3.63, 0.15], [1.55, 5.67, 5.25], [10.23, 8.87, 8.77], [7.59, 3.29, 5.27], [10.18, 10.69, 6.23], [4.03, 8.9, 4.76], [5.19, 6.44, 9.98], [6.6, 9.5, 9.88], [9.31, 9.58, 1.37], [1.01, 9.43, 0.06], [6.43, 7.61, 1.69], [1.23, 3.49, 2.88], [6.98, 3.46, 9.25], [10.61, 2.97, 6.29], [9.86, 6.41, 6.5], [1.97, 1.61, 0.07], [4.14, 3.91, 0.12], [7.21, 10.79, 3.81], [6.85, 4.28, 1.74]], "O": [[0.16, 2.21, 10.64], [8.24, 6.62, 5.5], [8.95, 3.57, 9.64], [3.27, 5.65, 10.86], [10.76, 5.42, 10.6], [0.74, 8.1, 9.73], [5.33, 10.03, 8.29], [5.13, 7.61, 6.12], [2.69, 7.29, 4.85], [8.32, 9.7, 8.66], [9.19, 4.34, 6.32], [8.43, 10.37, 5.38], [11.17, 10.51, 8.06], [8.74, 2.21, 1.0], [2.7, 0.78, 1.73], [7.59, 9.08, 2.56], [8.07, 7.88, 0.07], [10.13, 8.58, 6.68], [6.23, 3.08, 0.1], [10.26, 7.89, 1.87], [6.12, 0.56, 2.26], [10.8, 4.28, 2.03], [3.43, 2.33, 10.22], [6.89, 6.03, 2.81], [5.72, 5.76, 0.65], [9.65, 2.27, 4.65], [2.12, 8.38, 1.26], [5.01, 4.42, 9.34], [8.98, 0.16, 2.73], [10.99, 6.61, 4.78], [8.49, 5.01, 0.77], [6.94, 1.45, 4.84], [7.16, 5.58, 9.48], [10.23, 9.79, 10.7], [7.11, 1.43, 9.43], [3.88, 1.65, 6.36], [1.25, 2.21, 7.07], [5.91, 4.13, 4.81], [2.26, 3.45, 1.12], [5.67, 10.12, 4.9], [4.85, 3.76, 2.12], [9.71, 1.33, 7.06], [9.53, 6.91, 8.53], [0.23, 10.32, 1.86], [2.32, 1.99, 4.08], [4.92, 8.1, 2.94], [5.4, 10.95, 10.79], [3.14, 4.46, 5.92], [3.7, 7.0, 8.54], [0.07, 1.77, 2.5], [6.81, 3.23, 7.26], [0.35, 10.77, 4.83], [0.73, 3.74, 4.89], [2.05, 10.89, 10.42], [7.91, 10.6, 0.1], [8.07, 3.5, 3.19], [2.03, 5.3, 3.23], [2.8, 10.06, 3.69], [0.49, 5.34, 6.99], [3.3, 9.42, 6.65], [6.14, 7.77, 8.7], [5.41, 8.27, 11.17]], "Sr": [[1.55, 5.91, 9.03], [2.43, 0.11, 7.97], [1.28, 6.18, 1.05], [9.27, 6.0, 3.18], [9.52, 0.85, 9.49], [7.4, 8.53, 6.54], [4.06, 9.94, 1.37], [5.24, 5.15, 6.92], [0.79, 8.47, 3.58], [4.76, 1.93, 3.72], [6.16, 0.78, 7.11], [4.48, 5.72, 3.62]], "Ti": [[9.39, 1.94, 2.8], [4.49, 8.41, 7.66], [2.53, 2.69, 5.88]]}}, "density": {"method": "The volume that VASP's r²SCAN+rVV10 gave after the learned potential's quench.", "known_error": "It was 4% from the measured density (root mean square) in 45 oxide glasses and dense films.", "g_per_cm3": 7.27}, "thermal_conductivity": {"method": "Calculated by the harmonic theory of Allen and Feldman, in r²SCAN+rVV10 without spin, by our plane-wave PAW DFT code. That relaxed the cell's atoms again at its volume, to 0.003 eV/Å, and found its force constants by perturbation theory, at 500 eV and Γ. They were interpolated to 4×4×4 wavevectors, with the long-ranged forces of the Born charges. A mode's diffusivity sums its couplings to the others by the heat flux, and we gave that sum's delta function a Gaussian's standard deviation of 0.99 meV, which is four spacings of the lower half of the modes. The modes have Bose–Einstein statistics, and the structure is frozen at every temperature. Anharmonicity, the long free paths of sound waves, any electrons' heat and a film's interfaces are left out.", "known_error": "It usually reads low, and it failed its check on films. For about 55 bulk oxide glasses at room temperature, it gave a median 0.8 of the measured value, and 0.65 to 1.1 for eight in ten. About a quarter of those were measured as diffusivities, which we multiplied by our own heat capacities. For 19 oxide and nitride films the median was 0.8 too, but that range was 0.5 to 1.6, and it predicted the changes between one laboratory's films no better than assuming none. In–Zn and In–Ga–Zn oxides read 0.45 to 0.75, and no oxide of Hf or Zr could be checked. Other temperatures are nearly unchecked, and the cold values can be much lower still, as Si₃N₄'s was at 100 K.", "at_300_k_w_per_m_k": 0.713, "along_x_y_and_z_at_300_k_w_per_m_k": [0.668, 0.759, 0.711], "by_temperature_w_per_m_k": {"100 K": 0.39, "150 K": 0.516, "200 K": 0.605, "250 K": 0.668, "300 K": 0.713, "400 K": 0.768, "500 K": 0.798, "600 K": 0.816}}, "dielectric_response": {"method": "Perturbation theory in r²SCAN+rVV10 by our DFT code, on a shifted 2×2×2 mesh, with the ions' part from the harmonic modes at Γ. One soft mode can dominate that part in a cell.", "known_error": "These weren't themselves checked against measurements. In 356 oxide cells both constants were a median 2% above those of a method in VASP, whose static constant erred by about 25% against measured oxides. That one was 1.6 to 1.8 times too high for five of nine films with much La or Zr, and only 0.4 to 0.6 of the four highest measured constants, those of Nb₂O₅, SrTa₂O₆, LaLuO₃ and a bismuth borate.", "electronic_dielectric_constant": 3.88, "static_dielectric_constant": 15.6, "mean_born_charges_e": {"Hf": 4.76, "O": -2.38, "Sr": 2.56, "Ti": 4.08}}, "notes_on_the_results": {"remarks": ["1 of the 6 melts showed Bragg peaks at first, and ended amorphous only when cooled again, faster."]}, "run_times": ["r²SCAN+rVV10 relaxation, perturbation theory with a field and Allen–Feldman sums in our DFT code (99 atoms): 838 s on 16 vCPUs (AMD EPYC)."]}